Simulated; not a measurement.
{"formula": "Co2FeSi", "space_group": "Fm-3m", "property": "relaxed structure and ground state", "method": {"name": "r²SCAN+D4", "program": "dft", "in_general": "The crystal is relaxed with density functional theory in a plane-wave PAW code, using r²SCAN+D4, with spin. That is r²SCAN, a meta-GGA functional, with the D4 correction for dispersion forces. DFT starts from a learned potential's guess (PET-MAD or PET-OMat) where that lies near the starting structure, and from the starting structure too where the guess goes far. A few collinear magnetic orders are tried wherever a moment survives, and the relaxation keeps the starting symmetry unless such an order lowers it. All this is at 0 K, for perfectly ordered crystals, without zero-point energy, spin–orbit coupling or a Hubbard U. D4 adds an attraction between pairs of atoms, whose strength goes by their elements, their numbers of neighbours and their estimated charges, and a term for triples. For many elements the pairs' strength can change abruptly with the number of neighbours, which put steps of up to 40 meV per atom in the energies of their measured crystals as we scaled the cells. Such steps turned up with Be, Na, Mg, K, Ca, Cr, Mn, Fe, Co, Ni, Rb, Sr, Tc, Ru, Pd, In, Sn, Cs, Ba, Eu, Re, Os, Tl and Pb, though seldom with some of them. Smaller ones, of up to about 7 meV per atom, also turned up with some of the other elements, most often Mo and W.", "caveats": ["In our tests, without D4, r²SCAN made most magnetic metals' net moments too large, a few by over half. A weak moment can be several times too large, and even a large one may not be real.", "r²SCAN puts the magnetic metals Cr, Fe and Co too low in energy beside many of their compounds, so one that has been made can seem unstable, most of all where that element is among its competing phases. In our tests, the formation energies of CoSb, Co₂P, Zr₂Co, HfCo₂, FeGe, FeSi and Cr₃Si lay about 0.1 to 0.2 eV per atom above measured ones, but those of Pt's alloys with Cr or Fe (CrPt₃, FePt, FePt₃ and Fe₃Pt) lay about as far below."]}, "notes": ["r²SCAN puts the magnetic metals Cr, Fe and Co too low in energy beside many of their compounds, so one that has been made can seem unstable, most of all where that element is among its competing phases. In our tests, the formation energies of CoSb, Co₂P, Zr₂Co, HfCo₂, FeGe, FeSi and Cr₃Si lay about 0.1 to 0.2 eV per atom above measured ones, but those of Pt's alloys with Cr or Fe (CrPt₃, FePt, FePt₃ and Fe₃Pt) lay about as far below.", "In our tests, without D4, r²SCAN made most magnetic metals' net moments too large, a few by over half. A weak moment can be several times too large, and even a large one may not be real.", "The dispersion term of r²SCAN+D4 can change abruptly with an atom's number of neighbours. As we scaled measured crystals' cells, this put steps of up to 39 meV per atom in the energies of some with Fe, and of up to 9 meV per atom in the energies of some with Co. We didn't check this crystal or its elements' references for such a step. One could make its cell and energy wrong."], "values": {"volume_Å3_per_atom": 10.89, "density_g_per_cm3": 7.7, "formation_energy_eV_per_atom": -0.439, "band_gap_eV": 0.0, "magnetic_order": "ferromagnetic", "net_spin_moment_μB_per_formula_unit": 5.98, "largest_atomic_spin_moment_μB": 3.09}, "structure": {"cell": {"a": 5.585}, "sites": [["Co", "8c", 0.25, 0.25, 0.25], ["Fe", "4a", 0, 0, 0], ["Si", "4b", 0.5, 0.5, 0.5]], "relaxed_in": "r²SCAN+D4", "starting_structure": "a calculated one from the Materials Project", "before_relaxation": {"space_group": "Fm-3m", "cell": {"a": 5.599}, "sites": [["Co", "8c", 0.25, 0.25, 0.25], ["Fe", "4a", 0, 0, 0], ["Si", "4b", 0.5, 0.5, 0.5]]}}, "notes_on_the_results": {"notes": ["Relaxed Co₂FeSi: space group Fm-3m, 4 atoms in the primitive cell, 10.89 Å³ per atom, 7.70 g/cm³", "Neighbours: Co has 4 Fe at 2.42 Å, 4 Si at 2.42 Å and 6 Co at 2.79 Å. Fe has 8 Co at 2.42 Å and 6 Si at 2.79 Å. Si has 8 Co at 2.42 Å and 6 Fe at 2.79 Å. The shortest Fe–Fe distance is 3.95 Å and Si–Si 3.95 Å.", "Formation energy: −0.439 eV per atom, from ferromagnetic fcc Co (space group Fm-3m; r²SCAN+D4 puts this form 26 meV per atom lower than hcp Co), ferromagnetic bcc Fe (space group Im-3m) and Si (space group Fd-3m).", "Magnetism: ferromagnetic, with a net moment of 5.98 μB per formula unit (μ₀M = 1.600 T). The moments within atomic spheres, whose radii are about 0.4 of each atom's shortest bond and so grow with it, are Co 1.53, Fe 3.09 μB.", "This is the lowest state found from nine collinear starts. On the structure relaxed from parallel spins, rougher runs with fewer k-points give the states these energies in meV per Co or Fe atom, by the share of pairs that are opposed: parallel, 0; 1/4 of Co–Fe at 2.42 Å and 1/3 of Co–Co at 2.79 Å, +160; 1/4 of Co–Fe at 2.42 Å and half of Co–Co at 2.79 Å, +190. With each relaxed and with the full k-points, the best other state of short period lies 183 meV per Co or Fe atom higher. An order that turns over less often, as with two layers up and two down, or unevenly, as with one spin in four, lies closer to parallel spins, at +152 meV per Co or Fe atom with the full k-points, but isn't counted as the best other state. The list leaves out further states, from +224 up.", "Band gap (r²SCAN+D4): none, so it is a metal. The density of states at the Fermi level, averaged over about 0.1 eV, is 0.17 per eV per atom. Its spin polarisation is 65%, in favour of the majority spin. It isn't a half-metal: the minority spin has a gap of 0.69 eV, but the Fermi level lies 0.17 eV above it."]}, "run_times": {"this_calculation": ["r²SCAN+D4 single point, 7 runs: from 5 s (4 atoms, 6×6×6 k-mesh, spin-polarised) to 17 s (8 atoms, 512 k-points, spin-polarised, light settings) on 4 vCPUs (AMD EPYC), summing to 66 s.", "r²SCAN+D4 single point, 3 runs (spin-polarised): from 5 s (8 atoms, 1,323 k-points) to 12 s (16 atoms, 500 k-points) on 16 vCPUs, summing to 25 s.", "r²SCAN+D4 relaxation (4 atoms, 1,024 k-points, spin-polarised, 7 steps): 11 s on 4 vCPUs (AMD EPYC).", "r²SCAN+D4 relaxation, 4 runs (spin-polarised): from 6 s (8 atoms, 500 k-points, 6 steps) to 23 s (16 atoms, 210 k-points, 6 steps) on 16 vCPUs, summing to 56 s.", "r²SCAN+D4 single point, 3 runs (spin-polarised, light settings): from 36 s (4 atoms, 9×9×9 k-mesh) to 2.9 min (8 atoms, 512 k-points) on 4 vCPUs (AMD EPYC), summing to 4.2 min.", "r²SCAN+D4 single point with band energies, 3 runs (4 atoms, 17×17×17 k-mesh, spin-polarised): from 16 s (bands at 11 k-points) to 27 s (bands at 12 k-points) on 4 vCPUs, summing to 62 s.", "Together these used 48 vCPU-minutes."]}}